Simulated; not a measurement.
{"formula": "YTa3O9", "space_group": "Pnma", "property": "refractive index and optical absorption", "method": {"name": "r²SCAN by independent particles, moved to HSE06's gap, without excitons, local fields, phonons or spin–orbit coupling", "program": "dft", "known_error": "In our tests on 54 crystals with direct gaps over 1.2 eV, it missed the refractive index measured below the gap by 3% on average, while Abbe numbers were about a quarter too high, and absorption near the edge was often only half the measured."}, "notes": ["The onsets share the error of HSE06's gap. In our tests on 35 oxides of early transition metals to which it gave over 4 eV, HSE06's gap was always wider than the measured one, mostly an edge of absorption, by 1.0 eV on average.", "The remaining notes are on the crystal's structure and ground state.", "In a wide-gap oxide of Ti, V, Nb, Ta, Mo or W, the gap in r²SCAN is typically 0 to 15% below the measured edge of absorption, by our tests."], "caution": "The crystal's structure or ground state is in some doubt; see the notes after the results.", "values": {"refractive_index_at_long_wavelengths": 2.17, "electronic_permittivity": 4.7, "refractive_index_at_589_nm": 2.22, "refractive_index_at_589_nm_by_polarisation": {"along a": 2.21, "along b": 2.27, "along c": 2.18}, "birefringence_at_long_wavelengths": 0.073, "birefringence_at_589_nm": 0.085, "abbe_number": 32, "onset_of_direct_absorption_at_1_per_μm_eV": 4.74, "onset_above_band_gap_eV": 0.43, "onset_of_direct_absorption_at_10_per_μm_eV": 5.12, "direct_absorption_at_589_nm_per_μm": 0, "efficiency_of_an_ideal_solar_cell_0.5_μm_thick_by_direct_absorption_percent": 0.0}, "structure": {"cell": {"a": 6.412, "b": 7.572, "c": 12.471}, "sites": [["Y", "4c", 0.0576, 0.25, 0.4671], ["Ta", "4a", 0, 0, 0], ["Ta", "8d", 0.1999, 0.0025, 0.7125], ["O", "4c", 0.1567, 0.25, 0.6678], ["O", "4c", 0.3009, 0.25, 0.1923], ["O", "4c", 0.4267, 0.25, 0.4719], ["O", "8d", 0.0115, 0.0465, 0.8427], ["O", "8d", 0.1088, 0.0375, 0.3316], ["O", "8d", 0.2043, 0.5311, 0.536]], "relaxed_in": "r²SCAN", "starting_structure": "a calculated one from the Alexandria database"}, "ground_state": {"method": "r²SCAN", "program": "dft", "energy_above_hull_meV_per_atom": 13, "magnetic_order": "none"}, "notes_on_the_results": {"notes": ["Every transition is moved up by 1.04 eV, which makes the least direct gap 4.31 eV, as in HSE06. That is also its band gap.", "The transition across r²SCAN's least direct gap, at Γ, is weak: its Kane energy 2|p|²/m is 0.03 eV, as a mean over polarisations (0.00 along a, 0.10 along b and 0.00 along c). The first transition at that point whose mean Kane energy is 1 eV or more lies 0.79 eV higher.", "Direct absorption that is under 1 per μm, but can still matter in a thick piece, begins at the least direct gap of 4.31 eV.", "The polarisations' onsets lie close together: their spread, from where one reaches 1 per μm to where all do, is 0.03 eV.", "Up to 11 eV, the mean ε₂, smoothed by 0.1 eV, has a peak of 6.1 at 6.5 eV.", "The remaining notes are on the crystal's structure and ground state.", "Another structure of this formula, one from the Materials Project in space group P2_1/m, lies 12 meV per atom below the crystal."]}, "run_times": {"this_property": ["HSE06 single point with band energies (52 atoms, 12 k-points, bands at 4 k-points): 47 s on 16 vCPUs (AMD EPYC).", "r²SCAN single point with independent-particle optics (52 atoms, 36 k-points, 18-point k-mesh for the optics, 426 bands, k·p interpolation between the k-points): 72 s on 16 vCPUs (AMD EPYC).", "r²SCAN single point with independent-particle optics (52 atoms, 36 k-points, 1 k-point for the optics, 157 empty bands): 32 s on 16 vCPUs (AMD EPYC).", "Together these used 40 vCPU-minutes."]}}